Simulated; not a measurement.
{"material": "amorphous HfAl₂O₅", "defect": "Ti in place of Hf", "method": "These results are calculated by density functional theory, in the hybrid HSE06 unless a key names another functional. The film is modelled by 6 periodic cells, with no surface, which were chosen from 8 for a low energy and a wide gap. First the learned potential PET-MAD-S 1.6 quenched them from the melt at about 70 K/ps, with springs to keep hot anions from pairing. r²SCAN then aged each by keeping whichever of over 100 local disturbances lowered it, and r²SCAN+rVV10 relaxed it to zero stress. Plain r²SCAN then relaxed its atoms once more. Each site is a random Hf atom of a cell. The film only relaxes about the defect, and isn't melted or annealed with it, so an impurity that was there during growth may be bonded otherwise. Our plane-wave PAW DFT code relaxed each charge at fixed volume and spin, first in r²SCAN (500 eV) from distorted starts and from the neighbouring charges' structures, and then in HSE06 (450 eV) from the best of those, at the k-point (¼, ¼, ¼), with Γ too for the band edges. Spin–orbit coupling and zero-point motion are left out. Charged cells have Kumagai and Oba's correction, and vertical levels that of Gake et al., both in our own code, with the film's dielectric constants from perturbation theory in r²SCAN, at Γ in one to three of its cells.", "known_error": "In our tests, mostly on vacancies, H and main-group guests in oxides and nitrides, a site's thermodynamic level in HSE06 moved by 0.05 eV in VASP at the same structures (root mean square), by 0.2 in a cell four times as large, and by 0.2 with 60% more starts, which moved a mean of six sites by 0.1. Most hardly moved, and a few by 1 eV or more. Those starts moved HSE06's vertical levels by 0.4 eV, and formation energies in both HSE06 and r²SCAN by 0.2, apart from two sites in Si₃N₄. Where we compared them, HSE06's gaps of such cells lay from about 1.5 eV under measured ones (SiO₂ and AlN) to about 1 over (Nb₂O₅), so whether a level near an edge is in a real film's gap isn't settled.", "check_against_measurements": "In HSE06, eleven vertical levels in amorphous oxides were 0.9 eV from measured absorption, photoemission and detrapping energies (root mean square), which misses our bar of 0.6, though an absorption also has the attraction that these leave out. The error in a change was 1.2 eV, against 2.1 for predicting none. HSE06's thermodynamic levels in two silicate glasses failed against redox potentials in melts: under 80% of pairs were in order, and changes were worse than predicting none. A melt compensates each charge and these cells don't, and the errors follow the defect's charge, by about 1 eV for each unit.", "definitions": "A level is the Fermi level at which two relaxed charges are equal in energy, whatever barrier lies between them. A vertical level keeps the atoms of its first charge, and has no attraction between electron and hole. Each method's edges are its own highest filled and lowest empty levels of the same cell with nothing added. They can be tail states, and they and the film's own traps can lie on the miscoordinated atoms that a fast quench leaves. U is the level at which a charge gains an electron less that at which it loses one. It is given only at sites where every carrier is on or beside the defect, and the spin on the Ti changes in both steps with no bond between anions made or broken, so its mean needn't be the difference of the mean levels. A carrier counts as spread if under about half of it lies in a sphere of 15 atoms' volume. So small a cell can't hold a shallow, hydrogen-like state. A state with no unpaired electron is spin-restricted. Each method has its own state of each charge, which is the lowest that it found, except that one with a spread carrier has to be 0.7 eV lower to count, and one with a carrier trapped elsewhere 0.5 eV. Charges that weren't tried can be lower, as the film itself can trap further carriers. A bond is any contact within 0.45 Å of the covalent radii's sum that no third atom bridges at over 80°. Formation energies have the Fermi level at the method's own valence edge, and exchange atoms with ω-Ti and hcp Hf. They leave out what the glass itself gained, where undoing the defect shows a gain. If the Ti held all the change, its formal valence would be the charge plus 4. An atom's spin or share is that in its Voronoi cell.", "charges_tried": ["+1", "0", "−1", "−2"], "site": "4 of 6", "place_angstrom": [10.25, 0.5, 3.95], "bonds_of_the_Hf_that_was_there_in_r2scan": "O at 2.03, O at 2.08, O at 2.13, O at 2.18, O at 2.19, O at 2.22, O at 2.27 Å", "the_host_cells_atoms_by_number_of_bonds_in_r2scan": {"Al": {"4": 11, "5": 14, "6": 3}, "Hf": {"5": 1, "6": 5, "7": 7, "8": 1}, "O": {"3": 56, "4": 14}}, "structure_before_relaxing_made_from_the_r2scan_host": {"lattice_angstrom": [[10.934, -0.14, -0.253], [-0.141, 10.723, 0.307], [-0.256, 0.307, 10.741]], "positions_angstrom": {"Al1": [0.9, 2.64, 5.91], "Al2": [6.84, 1.38, 4.79], "Al3": [3.0, 7.56, 7.32], "Al4": [10.13, 5.94, 3.9], "Al5": [8.46, 6.09, 8.1], "Al6": [3.9, 10.09, 0.85], "Al7": [1.89, 6.0, 2.63], "Al8": [7.35, 5.9, 5.12], "Al9": [3.39, 3.3, 1.44], "Al10": [8.33, 7.01, 1.86], "Al11": [2.04, 9.38, 3.43], "Al12": [5.08, 3.22, 9.23], "Al13": [4.95, 5.26, 10.71], "Al14": [5.94, 6.22, 2.27], "Al15": [8.97, 0.22, 1.01], "Al16": [9.82, 8.04, 5.86], "Al17": [10.55, 1.04, 7.69], "Al18": [1.89, 9.73, 9.58], "Al19": [10.2, 8.96, 8.16], "Al20": [4.28, 7.53, 0.59], "Al21": [4.8, 0.83, 2.6], "Al22": [3.01, 4.69, 5.43], "Al23": [5.06, 3.91, 3.64], "Al24": [5.84, 6.25, 7.98], "Al25": [6.7, 0.94, -0.03], "Al26": [0.56, 5.75, 6.93], "Al27": [4.24, 2.04, 6.36], "Al28": [8.37, 3.32, 3.87], "Hf29": [4.0, 7.22, 4.4], "Hf30": [5.2, 9.39, 6.72], "Hf31": [0.33, 3.38, 2.32], "Hf32": [2.12, 2.41, 9.11], "Hf33": [7.44, 0.82, 7.65], "Hf34": [1.56, 6.05, 10.22], "Hf35": [8.27, 3.82, 0.59], "Hf36": [10.69, 8.16, 0.79], "Hf37": [6.69, 8.68, 10.14], "Hf38": [0.94, 0.61, 0.81], "Hf39": [10.09, 3.58, 8.93], "Hf40": [7.44, 9.19, 4.22], "Hf41": [1.86, 10.45, 6.56], "O42": [3.47, 10.21, 2.67], "O43": [1.66, 6.58, 8.1], "O44": [9.22, 10.41, 8.23], "O45": [0.13, 1.85, 9.86], "O46": [1.21, 11.11, 8.51], "O47": [4.93, 4.64, 1.82], "O48": [6.63, 3.05, 3.89], "O49": [6.11, 0.31, 3.58], "O50": [8.25, 7.4, 5.01], "O51": [1.39, 4.44, 6.02], "O52": [7.1, 5.65, 6.84], "O53": [1.16, 10.37, 4.58], "O54": [1.91, 2.19, 1.54], "O55": [6.97, 10.4, 6.09], "O56": [7.01, 7.81, 2.64], "O57": [2.44, 1.8, 5.98], "O58": [3.19, 5.27, 3.77], "O59": [5.22, 0.73, 0.87], "O60": [6.11, 3.84, 10.69], "O61": [9.22, 3.45, 2.39], "O62": [10.06, 10.07, 0.39], "O63": [6.19, 1.78, 9.06], "O64": [8.75, 7.68, 0.3], "O65": [9.27, 7.61, 7.56], "O66": [0.29, 8.8, 9.83], "O67": [1.02, 6.71, 1.07], "O68": [3.43, 6.35, 10.47], "O69": [-0.01, 1.0, 6.14], "O70": [8.74, 4.92, 4.53], "O71": [2.76, 9.15, 8.17], "O72": [6.19, 1.91, 6.39], "O73": [0.29, 9.06, 6.97], "O74": [4.41, 7.23, 2.35], "O75": [7.53, 10.19, 0.2], "O76": [0.53, 2.8, 7.7], "O77": [6.3, 9.81, 8.47], "O78": [2.5, 0.6, 10.35], "O79": [4.18, 0.24, 6.24], "O80": [8.42, 4.79, 9.39], "O81": [3.49, 6.19, 6.14], "O82": [5.21, 9.02, 0.2], "O83": [3.61, 3.36, 10.44], "O84": [7.11, 7.07, 8.9], "O85": [5.04, 4.98, 8.83], "O86": [10.49, 1.15, 1.88], "O87": [10.36, 3.62, 0.23], "O88": [-0.1, 6.77, 5.61], "O89": [3.15, 8.67, 5.77], "O90": [0.32, 2.59, 4.22], "O91": [8.98, 2.14, 7.96], "O92": [8.61, 1.71, 4.59], "O93": [10.08, 5.15, 7.61], "O94": [7.62, 5.42, 1.79], "O95": [0.99, 9.52, 2.05], "O96": [8.11, 1.76, 0.65], "O97": [5.64, 8.34, 5.02], "O98": [4.2, 2.47, 2.83], "O99": [4.32, 3.54, 5.32], "O100": [2.15, 4.62, 1.44], "O101": [9.31, 9.54, 5.07], "O102": [4.77, 7.62, 7.74], "O103": [9.88, 7.18, 2.62], "O104": [5.92, 6.62, 0.36], "O105": [5.86, 5.68, 4.08], "O106": [2.15, 7.62, 3.52], "O107": [1.23, 4.25, 9.55], "O108": [3.85, 2.57, 8.04], "O109": [8.52, 10.3, 2.91], "O110": [0.46, 5.19, 3.32], "O111": [2.63, 8.92, 11.02], "Ti112": [10.25, 0.5, 3.95]}}, "gap_in_hse06_ev": 5.54, "gap_in_r2scan_ev": 4.41, "levels": [{"charges": "+1/0", "above_valence_edge_in_hse06_ev": 0.79, "below_conduction_edge_in_hse06_ev": 4.75, "above_valence_edge_in_r2scan_ev": 0.08, "notes_on_hse06": ["Here a carrier lies mainly on the film's atoms beyond the defect's first neighbours at charge +1, in a trap that the film has anyway or that the defect made."]}, {"charges": "0/−1", "above_valence_edge_in_hse06_ev": 3.74, "below_conduction_edge_in_hse06_ev": 1.79, "above_valence_edge_in_r2scan_ev": 3.28}, {"charges": "−1/−2", "above_valence_edge_in_hse06_ev": 4.96, "below_conduction_edge_in_hse06_ev": 0.58, "above_valence_edge_in_r2scan_ev": 4.09, "notes_on_hse06": ["Here a carrier lies mainly on the film's atoms beyond the defect's first neighbours at charge −2, in a trap that the film has anyway or that the defect made."]}], "vertical_levels": [{"from_charge": "0", "to_charge": "−1", "above_valence_edge_in_hse06_ev": 5.0, "below_conduction_edge_in_hse06_ev": 0.54}, {"from_charge": "−1", "to_charge": "0", "above_valence_edge_in_hse06_ev": 2.54, "below_conduction_edge_in_hse06_ev": 3.0}], "states_in_hse06": [{"charge": "+1", "unpaired_electrons": 1, "carriers": "some trapped elsewhere in the film", "lowest_of_the_charges_tried_at_fermi_levels": "below 0.79 eV", "formation_energy_in_r2scan_ev": 2.0, "correction_included_in_hse06_ev": -0.03, "bonds_of_the_added_Ti": "O at 1.82, O at 1.92, O at 2.00, O at 2.04, O at 2.11, O at 2.15 Å", "atoms_with_most_spin": [{"atom": "O109", "spin": 0.77, "from_the_added_atom_angstrom": 3.1, "bonds": "Al at 1.78, Hf at 2.07 Å"}, {"atom": "O101", "spin": 0.14, "from_the_added_atom_angstrom": 1.9, "bonds": "Al at 1.92, Ti at 1.92, Hf at 2.16 Å"}], "unpaired_electrons_tried_in_either_method": [1], "starts": {"HSE06": 3, "r²SCAN": 9}, "largest_force_ev_per_angstrom": 0.028, "relaxed_positions_of_atoms_that_moved_over_0.15_angstrom": {"O86": [10.43, 1.01, 2.02], "O92": [8.68, 1.62, 4.48], "O101": [9.37, 9.66, 4.7], "O109": [8.34, 9.89, 2.56], "Ti112": [10.42, 0.62, 4.14]}}, {"charge": "0", "unpaired_electrons": 0, "lowest_of_the_charges_tried_at_fermi_levels": "above 0.79 eV and below 3.74 eV", "formation_energy_in_r2scan_ev": 2.09, "bonds_of_the_added_Ti": "O at 1.86, O at 1.86, O at 2.01, O at 2.06, O at 2.12, O at 2.17 Å", "unpaired_electrons_tried_in_either_method": [0], "starts": {"HSE06": 1, "r²SCAN": 8}, "largest_force_ev_per_angstrom": 0.054, "relaxed_positions_of_atoms_that_moved_over_0.15_angstrom": {"O56": [6.97, 7.65, 2.71], "O75": [7.6, 10.32, -0.18], "O86": [10.44, 1.02, 2.05], "O101": [9.43, 9.65, 4.79], "O109": [8.09, 10.06, 2.55], "Ti112": [10.35, 0.58, 4.13]}}, {"charge": "−1", "unpaired_electrons": 1, "carriers": "on or beside the defect", "lowest_of_the_charges_tried_at_fermi_levels": "above 3.74 eV and below 4.96 eV", "formation_energy_in_r2scan_ev": 5.36, "correction_included_in_hse06_ev": 0.32, "bonds_of_the_added_Ti": "O at 1.94, O at 1.99, O at 2.11, O at 2.14, O at 2.25, O at 2.25 Å", "atoms_with_most_spin": [{"atom": "Ti112", "spin": 0.92}], "unpaired_electrons_tried_in_either_method": [1], "starts": {"HSE06": 1, "r²SCAN": 8}, "largest_force_ev_per_angstrom": 0.014, "relaxed_positions_of_atoms_that_moved_over_0.15_angstrom": {"O75": [7.59, 10.26, -0.03], "O101": [9.36, 9.59, 4.92], "O109": [8.26, 10.15, 2.68]}}, {"charge": "−2", "unpaired_electrons": 2, "carriers": "some trapped elsewhere in the film", "lowest_of_the_charges_tried_at_fermi_levels": "above 4.96 eV", "formation_energy_in_r2scan_ev": 9.45, "correction_included_in_hse06_ev": 0.83, "bonds_of_the_added_Ti": "O at 1.95, O at 1.99, O at 2.09, O at 2.15, O at 2.23, O at 2.25 Å", "atoms_with_most_spin": [{"atom": "Ti112", "spin": 0.92}, {"atom": "Hf34", "spin": 0.35, "from_the_added_atom_angstrom": 7.3, "bonds": "O at 1.96, O at 1.97, O at 2.05, O at 2.27, O at 2.28 Å"}, {"atom": "Hf36", "spin": 0.15, "from_the_added_atom_angstrom": 4.9, "bonds": "O at 2.03, O at 2.05, O at 2.07, O at 2.09, O at 2.10, O at 2.25 Å"}], "other_minima": [{"uncorrected_energy_over_this_in_hse06_ev": 0.74, "unpaired_electrons": 2, "carriers": "on or beside the defect"}], "unpaired_electrons_tried_in_either_method": [0, 2], "starts": {"HSE06": 2, "r²SCAN": 12}, "largest_force_ev_per_angstrom": 0.029, "relaxed_positions_of_atoms_that_moved_over_0.15_angstrom": {"O49": [6.01, 0.32, 3.7], "O66": [0.34, 8.98, 9.82], "O67": [1.23, 6.81, 1.21], "O75": [7.59, 10.3, -0.1], "O101": [9.39, 9.59, 4.87], "O109": [8.13, 10.19, 2.66], "Ti112": [10.35, 0.55, 4.05]}}]}